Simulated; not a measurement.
{"formula": "CdSbS2Br", "space_group": "C2/m", "property": "refractive index and optical absorption", "method": {"name": "r²SCAN by independent particles, moved to HSE06's gap, without excitons, local fields, phonons or spin–orbit coupling", "program": "dft", "known_error": "In our tests on 54 crystals with direct gaps over 1.2 eV, it missed the refractive index measured below the gap by 3% on average, while Abbe numbers were about a quarter too high, and absorption near the edge was often only half the measured."}, "notes": ["Local fields would lower the index and the absorption most for light polarised perpendicular to its layers. In our tests on four layered semiconductors, that index less the one within the layers was 0.2 to 0.6 too high, so a large birefringence may be half the real one, and a small one many times too small or of the wrong sign. If p, d or f levels of Sb form a band edge, spin–orbit coupling mixes them, which can brighten a weak or forbidden transition, though not one that parity forbids, and can shrink the spread between polarisations.", "The onsets share the error of HSE06's gap. In our tests on 150 semiconductors to which it gave 1 to 4 eV, HSE06 missed the measured gap by 0.3 eV on average, and was up to about 1 eV too narrow in ionic ones.", "Coordinates of k are in the reciprocal axes of the conventional cell.", "The remaining notes are on the crystal's structure and ground state.", "The gap in r²SCAN is typically 20 to 30% too narrow, by our tests."], "caution": "Some of these results are doubtful; see the notes after them.", "structure": {"cell": {"a": 13.068, "b": 3.941, "c": 9.822, "beta": 91.62}, "sites": [["Cd", "2a", 0, 0, 0], ["Cd", "2c", 0, 0, 0.5], ["Sb", "4i", 0.2886, 0, 0.1847], ["S", "4i", 0.0839, 0, 0.7609], ["S", "4i", 0.3548, 0, 0.9505], ["Br", "4i", 0.3662, 0, 0.5741]], "relaxed_in": "r²SCAN", "starting_structure": "a measured one from the Crystallography Open Database"}, "values": {"refractive_index_at_long_wavelengths": 2.72, "electronic_permittivity": 7.39, "refractive_index_at_589_nm": 3.0, "refractive_index_at_589_nm_by_polarisation": {"at 33° from c": 2.67, "at 35° from a": 3.09, "along b": 3.21}, "birefringence_at_long_wavelengths": 0.376, "birefringence_at_589_nm": 0.541, "abbe_number": null, "onset_of_direct_absorption_at_1_per_μm_eV": 2.72, "onset_above_band_gap_eV": 0.41, "onset_of_direct_absorption_at_10_per_μm_eV": 3.05, "direct_absorption_at_589_nm_per_μm": 0, "efficiency_of_an_ideal_solar_cell_0.5_μm_thick_by_direct_absorption_percent": 9.4}, "ground_state": {"method": "r²SCAN", "program": "dft", "energy_above_hull_meV_per_atom": 0, "magnetic_order": "none"}, "notes_on_the_results": {"notes": ["Every transition is moved up by 0.44 eV, which makes the least direct gap 2.33 eV, as in HSE06. The band gap in HSE06 is 2.31 eV, and without phonons nothing is absorbed between the two.", "The transition across r²SCAN's least direct gap, at the zone-boundary point k = (1, 0, 0), is forbidden or nearly so: its Kane energy 2|p|²/m is under 0.01 eV. The first transition at that point whose mean Kane energy is 1 eV or more lies 0.55 eV higher.", "Direct absorption that is under 1 per μm, but can still matter in a thick piece, begins at the least direct gap of 2.33 eV.", "Some polarisation reaches 1 per μm at 2.52 eV, and at 2.99 eV all of them do, a spread of 0.46 eV. The first polarisation lies at 16° from a and the last along b, 90° apart.", "Up to 9 eV, the mean ε₂, smoothed, has peaks of 14 at 4.1 eV and 5.3 at 7.9 eV.", "The mean index rises by 0.3100 from 656 to 486 nm, for an Abbe number of 6.5, which doesn't count, since the crystal absorbs at or near those wavelengths.", "Sunlight (AM1.5G) offers 8.9 mA/cm² above the band gap of 2.31 eV, of which a film 500 nm thick on a mirror, with no reflection at its front, absorbs 5.1. With only the radiative loss of a perfect absorber with that gap, a film's efficiency would be 9.4%.", "Spin–orbit coupling, which is left out, narrows the least direct gap by 0.05 eV, and may move the onsets by as much."]}, "run_times": {"this_property": ["HSE06 single point with band energies (10 atoms, 48 k-points, bands at 3 k-points): 43 s on 16 vCPUs (AMD EPYC).", "r²SCAN single point with independent-particle optics, 2 runs (10 atoms, 80 k-points): 19 s (1 k-point for the optics, 18 empty bands) and 5.9 min (47 empty bands) on 4 vCPUs (AMD EPYC).", "Together these used 36 vCPU-minutes."]}}